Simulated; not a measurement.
{"material": "amorphous Sb₃₃In₁₁Se₅₆", "family": "infrared chalcogenide glasses", "design": {"base": "Se", "second": "Sb", "second_percent": 33, "third": "In", "third_percent": 11, "fourth": null, "fourth_percent": 0}, "nominal_atomic_percent": {"In": 11.0, "Sb": 33.0, "Se": 56.0}, "method": "One cell of this glass, which learned potentials quenched from the melt and DFT then relaxed. One cell's values scatter about the glass's. The melts were cooled under a load, which was chosen to bring six trial glasses near their measured densities. So fast a quench leaves more disorder than a real glass has, and the composition may really crystallise or unmix. VASP then calculated the cells in r²SCAN+rVV10 at one k-point, without spin. A cell counts as relaxed if no force is over 0.15 eV/Å. A learned potential proposes how the ions follow a strain or a field, and directions in which it slides are pinned. That can leave one cell's modulus a fifth too high. The moduli are Voigt's averages, an upper bound. Neighbours are counted within 0.4 Å of the sum of their covalent radii but not across four-membered rings, and their means are over the atoms. The mean bond length averages each kind of bond's median. The formation energy is from the elements' crystals and molecules, whose runs had their own cutoff and k-meshes, with no correction. The electrons' responses are plain r²SCAN's. The spectrum is of independent electrons on a finer mesh, with the empty bands raised by HSE06's shift. Tauc's line is fitted where α is 100,000 to 400,000 per cm. The index is at 1550 nm, from that spectrum alone. The index leaves out the defects' absorption, below the Tauc gap or under 0.25 eV in r²SCAN. A nearly gapless cell's index can be a fifth from the others'.", "check_against_measurements": {"summary": "Against measurements on chalcogenide films and glasses, this method's mean error, and its root-mean-square error in a change, were: density 3% low and 4% (32 cases, and 1 with no value); Young's modulus 14% low and 20% (32 cases); index 7% high and 11% (18 cases); dielectric constant κ 4% high and 24% (8 cases, and 2 with no value); Tauc gap 22% low and 29% (27 cases). Over amorphous materials of all sorts, they were 1% high and 2% for 50 bond lengths, and 1% high and 13% for 53 coordination numbers. Between like materials the Tauc gap did no better than predicting no change. There were too few cases to judge dielectric constant κ. No formation energy or thermal conductivity was compared.", "properties": {"density": {"bar": "met", "least_change_taken_as_resolved": "10%"}, "Young's modulus": {"bar": "missed, with an error in a change of 20%, against a bar of 13% and 44% for predicting no change", "least_change_taken_as_resolved": "22%"}, "refractive index": {"bar": "missed, with an error in a change of 11%, against a bar of 3.5% and 22% for predicting no change", "least_change_taken_as_resolved": "13%"}, "mean bond length": {"bar": "missed, with an error in a change of 2.7% among films, against a bar of 2% and 22% for predicting no change", "least_change_taken_as_resolved": "4%"}, "mean coordination number": {"bar": "missed, with an error in a change of 13% (15% among films), against a bar of 10% and 69% for predicting no change", "least_change_taken_as_resolved": "17%"}}, "failed": {"Tauc gap, between like materials": "an error in a change of 29%, against a bar of 9% and 24% for predicting no change"}}, "atoms_in_the_cell": {"In": 11, "Sb": 33, "Se": 56}, "density_g_per_cm3": 5.402, "youngs_modulus_gpa": 24.053, "mean_coordination": 2.88, "mean_bond_length_angstrom": 2.693, "formation_energy_ev_per_atom": -0.26, "static_dielectric_constant": 41.664, "refractive_index": 3.546, "tauc_gap_ev": 1.064, "bulk_modulus_gpa": 20.925, "shear_modulus_gpa": 9.191, "electronic_dielectric_constant": 11.707, "hse06_gap_between_levels_at_gamma_ev": 0.956, "failures": [], "structure_from_the_learned_potential": {"cubic_cell_side_angstrom": 14.255, "positions_angstrom": {"In": [[5.37, 13.712, 11.576], [1.956, 4.339, 2.754], [13.938, 7.06, 12.905], [4.574, 5.348, 13.944], [5.81, 7.189, 9.674], [13.349, 12.394, 7.221], [2.611, 1.802, 10.223], [6.545, 4.251, 5.886], [12.174, 5.834, 9.887], [13.575, 8.608, 6.903], [10.3, 5.425, 13.765]], "Sb": [[9.631, 1.028, 0.594], [3.16, 5.331, 7.962], [6.075, 3.057, 10.865], [12.999, 10.871, 3.078], [12.882, 11.106, 13.268], [10.52, 2.169, 7.077], [7.606, 14.096, 7.748], [10.528, 12.234, 0.326], [4.413, 6.632, 3.354], [3.655, 10.897, 9.562], [3.489, 12.503, 7.093], [3.31, 10.736, 13.119], [9.627, 12.374, 9.03], [7.612, 9.881, 7.732], [4.325, 13.494, 1.518], [11.23, 10.093, 11.14], [13.314, 6.24, 2.269], [1.874, 7.99, 10.024], [3.779, 1.68, 14.215], [9.587, 3.924, 3.144], [14.215, 0.468, 2.918], [11.697, 1.788, 11.315], [2.491, 8.364, 0.868], [5.268, 9.074, 4.735], [0.5, 0.184, 13.039], [8.962, 7.472, 4.805], [8.893, 10.854, 12.684], [12.487, 5.284, 6.249], [2.065, 1.487, 6.047], [7.748, 1.365, 3.952], [7.205, 7.977, 12.679], [2.017, 10.994, 3.557], [8.56, 11.466, 4.327]], "Se": [[7.095, 7.525, 6.613], [8.252, 7.758, 10.272], [6.478, 11.633, 6.107], [7.086, 13.75, 2.342], [9.282, 4.377, 6.212], [11.666, 13.937, 8.508], [9.099, 7.712, 0.089], [4.719, 3.479, 1.566], [10.519, 4.242, 11.303], [0.5, 5.752, 10.646], [1.103, 2.087, 1.254], [9.861, 10.121, 6.177], [7.502, 9.163, 3.242], [1.29, 13.911, 7.828], [13.243, 12.975, 11.495], [4.732, 8.989, 8.06], [11.961, 1.621, 13.86], [0.062, 2.354, 11.517], [6.054, 11.568, 10.258], [2.602, 13.725, 11.433], [5.741, 4.766, 8.528], [11.371, 7.176, 7.716], [1.906, 12.191, 0.496], [5.046, 1.062, 9.309], [11.502, 7.591, 11.79], [9.033, 13.223, 11.445], [10.922, 1.14, 2.803], [1.639, 3.183, 8.157], [8.684, 3.631, 0.652], [12.87, 4.94, 14.25], [2.315, 10.418, 6.075], [5.092, 7.697, 0.92], [10.521, 10.46, 2.24], [0.616, 6.353, 6.5], [8.765, 1.976, 8.94], [3.949, 7.471, 11.486], [3.823, 4.848, 5.542], [1.952, 5.941, 0.018], [9.208, 14.183, 5.64], [13.637, 8.473, 0.961], [12.798, 8.699, 4.432], [10.723, 6.334, 2.573], [2.256, 13.702, 3.905], [6.297, 1.405, 13.059], [13.847, 10.365, 8.692], [3.668, 3.882, 11.48], [12.476, 12.705, 4.838], [14.017, 2.088, 5.017], [5.767, 1.762, 5.518], [2.034, 7.835, 3.441], [4.433, 10.644, 2.743], [7.357, 5.55, 3.584], [12.556, 3.631, 8.263], [6.783, 5.353, 12.567], [0.838, 9.332, 11.972], [5.536, 12.122, 13.848]]}}, "structure_relaxed_by_dft": {"cubic_cell_side_angstrom": 14.395, "positions_angstrom": {"In": [[5.368, 13.866, 11.727], [2.102, 4.4, 2.813], [14.008, 7.128, 13.0], [4.552, 5.472, 14.063], [5.875, 7.206, 9.838], [13.457, 12.532, 7.273], [2.615, 1.874, 10.361], [6.563, 4.348, 5.882], [12.246, 5.869, 9.957], [13.57, 8.689, 6.943], [10.365, 5.43, 13.94]], "Sb": [[9.688, 1.034, 0.561], [3.283, 5.334, 8.098], [6.132, 3.089, 11.048], [13.064, 11.037, 3.14], [13.034, 11.2, 13.426], [10.557, 2.249, 7.138], [7.691, 14.237, 7.842], [10.609, 12.33, 0.268], [4.413, 6.83, 3.322], [3.721, 10.938, 9.618], [3.472, 12.534, 7.113], [3.419, 10.861, 13.228], [9.78, 12.486, 9.012], [7.657, 9.973, 7.827], [4.351, 13.628, 1.544], [11.483, 10.218, 11.189], [13.474, 6.173, 2.148], [1.838, 8.048, 10.128], [3.813, 1.714, 14.386], [9.625, 3.955, 3.267], [0.073, 0.514, 3.016], [11.956, 1.886, 11.471], [2.418, 8.543, 0.722], [5.356, 9.155, 4.798], [0.653, 0.081, 13.217], [9.059, 7.64, 4.828], [9.07, 10.929, 12.67], [12.714, 5.262, 6.322], [2.187, 1.374, 6.096], [7.781, 1.383, 3.993], [7.336, 8.087, 12.845], [2.088, 10.865, 3.595], [8.593, 11.598, 4.367]], "Se": [[7.255, 7.596, 6.687], [8.33, 7.831, 10.413], [6.547, 11.73, 6.178], [7.078, 13.945, 2.348], [9.275, 4.45, 6.306], [11.779, 14.1, 8.582], [9.294, 7.79, 0.076], [4.776, 3.564, 1.529], [10.597, 4.288, 11.461], [0.46, 5.818, 10.734], [1.195, 2.118, 1.338], [9.922, 10.195, 6.161], [7.534, 9.265, 3.275], [1.321, 13.984, 7.891], [13.416, 13.086, 11.688], [4.899, 9.06, 8.154], [12.071, 1.601, 14.03], [0.139, 2.398, 11.757], [6.056, 11.745, 10.311], [2.617, 13.874, 11.472], [5.829, 4.806, 8.635], [11.444, 7.143, 7.694], [1.885, 12.275, 0.431], [5.133, 1.129, 9.492], [11.58, 7.695, 11.817], [9.084, 13.283, 11.432], [10.866, 0.978, 2.808], [1.759, 3.185, 8.216], [8.759, 3.638, 0.709], [12.958, 4.937, 14.274], [2.332, 10.418, 6.156], [5.019, 7.87, 0.904], [10.612, 10.606, 2.241], [0.586, 6.461, 6.613], [8.856, 1.957, 9.028], [3.948, 7.582, 11.577], [3.913, 5.087, 5.627], [1.918, 6.032, 14.389], [9.257, 14.345, 5.707], [13.606, 8.467, 0.949], [12.989, 8.814, 4.419], [10.907, 6.275, 2.703], [2.27, 13.826, 3.997], [6.329, 1.434, 13.22], [13.937, 10.462, 8.721], [3.731, 3.932, 11.636], [12.498, 12.844, 4.909], [14.294, 2.132, 5.134], [5.843, 1.813, 5.636], [2.036, 7.997, 3.483], [4.556, 10.841, 2.908], [7.437, 5.615, 3.573], [12.648, 3.632, 8.388], [6.811, 5.491, 12.741], [0.831, 9.39, 12.113], [5.595, 12.298, 13.991]]}}, "run_times": ["melt and quench on a learned NEP in LAMMPS, and an anneal on PET-MAD-S 1.6, 6 runs (100 atoms): 1,189 to 2,197 s each on 4 vCPUs (AMD EPYC).", "r²SCAN+rVV10 relaxation in VASP, 6 runs (100 atoms): 815 to 1,706 s each on 16 vCPUs (AMD EPYC, Intel Xeon).", "r²SCAN response to a field in VASP, 4 runs (100 atoms): 2,097 to 3,940 s each on 16 vCPUs (AMD EPYC).", "r²SCAN+rVV10 force constants in VASP, 4 runs (100 atoms): 498 to 772 s each on 16 vCPUs (AMD EPYC).", "r²SCAN+rVV10 elastic constants in VASP, 6 runs (100 atoms): 589 to 1,588 s each on 16 vCPUs (AMD EPYC, Intel Xeon).", "HSE06 levels in VASP, 4 runs (100 atoms): 148 to 294 s each on 16 vCPUs (AMD EPYC, Intel Xeon).", "r²SCAN optical spectrum in VASP, 4 runs (100 atoms): 462 to 715 s each on 16 vCPUs (AMD EPYC)."]}